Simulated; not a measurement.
{"formula": "C26H24Cl2CoN4O8", "space_group": "P-1", "property": "band gap", "method": {"name": "HSE06, without phonons or spin–orbit coupling", "program": "dft", "known_error": "In our tests on 44 magnetic insulators of 3d metals, HSE06 missed the measured gap, mostly an edge of absorption, by 0.7 eV on average, and was usually too wide."}, "notes": ["The least direct gap is taken within one spin.", "Excitations within a partly filled d shell can absorb light far below this gap.", "Coordinates of k are in the reciprocal axes of the conventional cell.", "The remaining notes are on the crystal's structure and ground state.", "r²SCAN+rVV10 can choose the wrong magnetic order, or give one to a crystal that really has none."], "caution": "The crystal's structure or ground state is in some doubt; see the notes after the results.", "structure": {"cell": {"a": 7.601, "b": 9.771, "c": 9.684, "alpha": 77.49, "beta": 85.01, "gamma": 71.04}, "sites": [["N", "2i", 0.0059, 0.783, 0.0859], ["N", "2i", 0.3407, 0.5604, 0.8535], ["H", "2i", 0.0108, 0.6087, 0.7462], ["H", "2i", 0.0442, 0.8159, 0.4886], ["H", "2i", 0.1492, 0.2657, 0.6509], ["H", "2i", 0.2331, 0.8946, 0.8318], ["H", "2i", 0.2509, 0.1755, 0.9981], ["H", "2i", 0.2595, 0.4673, 0.29], ["H", "2i", 0.2604, 0.7235, 0.1789], ["H", "2i", 0.2433, 0.6431, 0.7922], ["H", "2i", 0.3677, 0.8439, 0.9615], ["H", "2i", 0.4155, 0.0639, 0.2246], ["H", "2i", 0.4388, 0.5906, 0.8945], ["H", "2i", 0.3944, 0.8478, 0.6391], ["Co", "1a", 0, 0, 0], ["C", "2i", 0.0081, 0.4985, 0.7942], ["C", "2i", 0.0493, 0.0877, 0.2668], ["C", "2i", 0.0984, 0.1764, 0.4792], ["C", "2i", 0.1401, 0.2576, 0.9343], ["C", "2i", 0.1458, 0.6849, 0.165], ["C", "2i", 0.1439, 0.5434, 0.2267], ["C", "2i", 0.1536, 0.3971, 0.8767], ["C", "2i", 0.1725, 0.1211, 0.3578], ["C", "2i", 0.2048, 0.2234, 0.5566], ["C", "2i", 0.3209, 0.4298, 0.9121], ["C", "2i", 0.3562, 0.1102, 0.3165], ["C", "2i", 0.3846, 0.2175, 0.5096], ["C", "2i", 0.4629, 0.1599, 0.3913], ["O", "2i", 0.1229, 0.0024, 0.1817], ["O", "2i", 0.1235, 0.8476, 0.7229], ["O", "2i", 0.271, 0.9281, 0.9119], ["O", "2i", 0.4358, 0.336, 0.9969], ["Cl", "2i", 0.4851, 0.7153, 0.399]], "relaxed_in": "r²SCAN+rVV10", "starting_structure": "a measured one from the Crystallography Open Database"}, "values": {"band_gap_eV": 3.45, "gap_type": "between opposite spins", "valence_top_at": "zone-boundary point k = (0.5, 0.5, 0.5)", "conduction_bottom_at": "Γ", "least_direct_gap_eV": 3.47, "least_direct_gap_at": "zone-boundary point k = (0, 0.5, 0)"}, "ground_state": {"method": "r²SCAN+rVV10", "program": "dft", "energy_above_hull_meV_per_atom": 211, "band_gap_eV": 1.74, "magnetic_order": "ferromagnetic", "kind_of_order_is_decided_in_this_method": false}, "notes_on_the_results": {"notes": ["The valence top is in the majority spin, and the conduction bottom in the other.", "The remaining notes are on the crystal's structure and ground state.", "Its volume ends 6% smaller than in the measured structure from which it began. The calculation leaves out thermal and zero-point expansion.", "The magnetic order is undecided, since the lowest states are too close to rank with confidence. The spins lie 7.6 Å or more apart and hardly couple, so they would be paramagnetic at all but the lowest temperatures.", "With one of its ions in another spin state, the crystal lies about as low, and the real one may be in that state."]}, "run_times": {"this_property": ["HSE06 single point with band energies (65 atoms, 12 k-points, bands at 7 k-points, spin-polarised): 90 s on 32 vCPUs (AMD EPYC)."]}}